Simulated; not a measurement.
{"material": "amorphous SiO₂/largely crystalline HfO₂ with an oxide layer of 50% Hg and 50% Yb", "family": "dipole layers between amorphous silica and largely crystalline hafnia", "design": {"dopant": "Yb", "codopant": "Hg", "share": 50}, "added_cations_1e14_per_cm2": {"Hg": 3.63, "Yb": 3.63}, "method": "Learned potentials made this structure. NEP89 quenched the two films, and PET-MAD relaxed them, and then, with every mass set to 25 u, melted the middle of the stack at 5000 K, held it at 3200 K for 4.5 ps, cooled it to 1400 K in 9 ps and then to 100 K, and relaxed it. r²SCAN in VASP at 420 eV (PAW, Γ point, dipole correction) then relaxed it for up to 12 steps, towards 0.12 eV/Å. Atoms tagged 0 stayed where the potentials put them, and those tagged 2 moved as one body. A threshold shift is the vacuum step of a blank, which is the same stack with a layer of HfO₂, less this stack's. The learned potential is poor for open 4f shells, so it melted Lu in place of Yb, and only the DFT relaxation tells the two apart. There Yb is trivalent, with its 4f electrons held in the core, so their levels are left out of the gap. Our DFT code has no PAW file of Eu, Gd or Yb with 4f in the core, so VASP calculated these cells. The undoped ones are our DFT code's.", "check_against_measurements": "This method missed its check: for six elements, differences between mean shifts were 0.32 V off, where 0.25 was allowed and predicting no change gives 0.44. That supports a large change's direction, and not its size. The other quantities are unchecked. No measured shift was compared for Hg. No measured shift was compared for Yb.", "limits": "There is no silicon channel, gate metal or fixed charge, and the layer was put at the interface by hand. The potentials have no explicit long-range electrostatics. PET-MAD's energies favour large dipoles more than r²SCAN's do, so it probably exaggerates differences between layers. The slab's free faces can set its gap. The melt's height is fixed by an assumed volume for each oxide, which the added thickness mostly repeats.", "note": "This is one small glass. Its step scatters from glass to glass by 0.6 to 1.2 V, depending on the layer, so only the mean of many is a prediction. A state's shares are of its weight inside VASP's PAW spheres, and another division would give other shares.", "zero_of_the_shifts": "The blank only adds HfO₂ to HfO₂, which should shift nothing, yet its vacuum step lies 0.26 ± 0.05 V from that of the stack with no layer, for an unknown cause. So the zero of these shifts is unsure by about that much, and those from the blank were mostly more negative than the measured ones.", "r2SCAN": {"vacuum_step_hafnia_less_silica_eV": -2.252, "slab_gap_eV": 2.02, "highest_filled_state_shares": {"O": 0.84, "Si": 0.0, "Hf": 0.08, "Yb": 0.02, "Hg": 0.06}, "lowest_empty_state_shares": {"O": 0.45, "Si": 0.01, "Hf": 0.05, "Yb": 0.04, "Hg": 0.45}, "threshold_shift_V": 0.668, "largest_force_left_eV_per_angstrom": 0.529, "dopants": {"Hg": {"effective_coordination_number": 2.73, "oxygen_bond_angstrom": 2.138, "share_of_its_oxygens_on_Si": 0.4, "share_of_its_oxygens_on_Hf": 0.4}, "Yb": {"effective_coordination_number": 5.45, "oxygen_bond_angstrom": 2.194, "share_of_its_oxygens_on_Si": 0.5, "share_of_its_oxygens_on_Hf": 0.5}}, "Si_O_Si_bridges": 41, "oxygens_on_one_Si": 14, "O_O_bonds": 0}, "structure_from_the_learned_potentials": {"cell_angstrom": [10.5, 10.5, 29.0], "elements": "O O Si O O O O Si O O O Si O O O Si O Si Si O O O O O O O Si O Si Si O O O Si O O Si O Si O Si O O O O Si O O Si O Si O O O O Si O O Si O O Si Si O O Si Si O Si Si O O O Hf O Hf O Hf Hf Hf Hf Hf O O O O O Hf O O O O O O O Hf O Hf O Hf O Hf O O Hf O Hf O Hf O O O Hf O O O O Hf O O O O O Hf O Hf Hf O O O Hf O Hf O O O O Hf O Hf O O O O Yb O Hg O Hg O Hg Yb O Yb O O Hg O O O Yb O", "tags": "011101100111100111110100110110010101000001100110000011000111101100001101111222121222221211121211222122211122121111222122121211211211111122222121111111111111111111", "positions_angstrom": [[8.967, 6.445, 8.204], [0.192, 0.267, 10.462], [5.819, 3.103, 15.589], [5.019, 6.822, 9.708], [9.405, 0.626, 8.09], [7.466, 5.181, 11.895], [9.371, 4.718, 10.318], [9.169, 3.607, 6.335], [5.308, 5.463, 5.376], [8.806, 4.976, 18.023], [8.284, 7.223, 13.14], [7.456, 6.887, 11.804], [3.404, 7.771, 11.575], [7.286, 8.563, 7.967], [1.901, 3.538, 7.617], [0.612, 0.212, 12.034], [7.12, 0.448, 12.922], [2.036, 4.347, 9.012], [9.448, 10.396, 9.529], [2.73, 9.529, 9.69], [4.008, 9.13, 7.456], [3.626, 4.7, 9.14], [6.119, 5.39, 7.808], [0.86, 5.498, 8.877], [4.498, 10.229, 11.371], [4.26, 8.341, 16.49], [3.455, 10.267, 8.452], [8.373, 2.543, 11.597], [3.159, 9.316, 11.246], [6.698, 5.622, 6.257], [3.082, 10.198, 5.294], [8.113, 0.197, 10.41], [2.336, 0.606, 7.628], [8.738, 6.047, 16.762], [7.866, 4.524, 5.91], [2.296, 3.735, 13.015], [9.377, 0.523, 6.463], [7.292, 7.122, 5.901], [1.704, 3.716, 6.014], [3.676, 7.601, 5.161], [1.979, 0.696, 6.033], [1.928, 9.76, 12.192], [5.946, 7.373, 12.066], [3.804, 6.419, 7.341], [4.608, 0.813, 8.974], [2.151, 2.813, 11.693], [6.086, 1.799, 10.906], [8.884, 2.026, 6.01], [8.414, 7.812, 8.878], [9.402, 3.874, 7.92], [4.685, 5.792, 8.532], [0.396, 0.261, 5.885], [1.6, 3.537, 10.348], [3.528, 2.117, 11.193], [2.661, 4.949, 5.451], [9.754, 5.168, 8.825], [0.123, 4.007, 5.652], [9.55, 4.327, 13.027], [7.456, 1.191, 11.524], [4.353, 5.307, 11.797], [7.904, 7.384, 10.355], [7.172, 8.71, 6.333], [8.727, 4.107, 11.641], [1.086, 1.744, 12.295], [8.358, 9.813, 5.964], [4.127, 9.036, 5.84], [3.829, 6.07, 5.758], [2.122, 2.226, 5.457], [4.642, 6.769, 11.298], [4.67, 1.145, 10.589], [5.762, 9.239, 5.667], [9.619, 8.829, 9.148], [2.532, 2.201, 18.627], [6.025, 10.331, 14.509], [7.481, 1.844, 19.956], [3.926, 9.536, 22.304], [0.425, 5.655, 23.784], [2.174, 1.7, 23.408], [3.914, 8.651, 18.363], [7.422, 4.292, 22.314], [5.746, 6.154, 19.766], [2.175, 6.952, 23.412], [9.165, 5.703, 21.833], [7.427, 8.1, 23.839], [9.162, 0.452, 21.821], [0.424, 8.098, 23.835], [3.957, 10.126, 20.128], [0.424, 4.289, 22.31], [7.439, 9.823, 20.1], [2.12, 4.7, 18.11], [0.473, 1.82, 19.941], [5.677, 8.422, 22.024], [9.234, 2.427, 18.317], [2.173, 5.702, 21.829], [7.591, 7.236, 19.772], [0.652, 3.211, 18.468], [7.422, 2.847, 23.837], [7.424, 9.538, 22.305], [9.171, 3.176, 22.021], [9.176, 6.03, 19.788], [9.174, 8.422, 22.021], [0.423, 9.537, 22.306], [7.419, 0.405, 23.779], [0.348, 4.531, 20.064], [7.436, 8.804, 18.199], [0.435, 9.815, 20.127], [9.17, 1.702, 23.407], [5.673, 3.176, 22.023], [2.074, 0.549, 19.75], [5.676, 5.704, 21.831], [7.265, 9.287, 15.857], [0.869, 2.622, 16.35], [7.379, 3.339, 18.53], [5.393, 2.339, 18.718], [3.926, 0.402, 23.778], [2.176, 3.173, 22.018], [0.425, 2.846, 23.83], [9.213, 0.771, 19.681], [5.672, 0.453, 21.819], [3.925, 8.097, 23.835], [7.406, 4.631, 20.187], [2.175, 8.423, 22.02], [5.77, 7.5, 18.201], [5.676, 6.951, 23.417], [5.772, 10.026, 18.132], [3.934, 3.653, 18.248], [5.672, 1.698, 23.408], [4.427, 3.795, 16.202], [3.895, 4.587, 20.117], [0.416, 0.405, 23.777], [5.818, 0.655, 19.742], [6.126, 4.113, 14.324], [2.175, 6.065, 19.649], [9.103, 7.425, 17.56], [0.346, 7.086, 19.747], [5.46, 1.602, 15.139], [7.421, 5.656, 23.795], [9.173, 6.953, 23.417], [3.921, 2.845, 23.837], [3.924, 4.289, 22.312], [2.171, 0.45, 21.825], [9.146, 9.999, 18.126], [3.924, 5.655, 23.786], [3.96, 7.19, 19.957], [0.494, 8.599, 18.101], [2.252, 9.959, 18.111], [0.839, 0.614, 15.973], [2.293, 7.383, 18.121], [2.718, 8.492, 14.84], [3.78, 6.323, 14.748], [0.427, 3.525, 14.484], [4.059, 4.657, 13.681], [9.648, 5.523, 15.562], [5.133, 6.403, 16.353], [7.093, 3.132, 16.561], [4.448, 9.502, 13.987], [8.96, 9.247, 14.544], [7.271, 6.23, 16.059], [5.637, 4.942, 18.17], [0.735, 9.096, 15.807], [7.993, 5.359, 14.17], [10.012, 10.33, 13.102]]}, "structure_after_r2SCAN": {"cell_angstrom": [10.5, 10.5, 29.0], "elements": "O O Si O O O O Si O O O Si O O O Si O Si Si O O O O O O O Si O Si Si O O O Si O O Si O Si O Si O O O O Si O O Si O Si O O O O Si O O Si O O Si Si O O Si Si O Si Si O O O Hf O Hf O Hf Hf Hf Hf Hf O O O O O Hf O O O O O O O Hf O Hf O Hf O Hf O O Hf O Hf O Hf O O O Hf O O O O Hf O O O O O Hf O Hf Hf O O O Hf O Hf O O O O Hf O Hf O O O O Yb O Hg O Hg O Hg Yb O Yb O O Hg O O O Yb O", "tags": "011101100111100111110100110110010101000001100110000011000111101100001101111222121222221211121211222122211122121111222122121211211211111122222121111111111111111111", "positions_angstrom": [[8.967, 6.445, 8.204], [0.319, 0.414, 10.356], [6.234, 3.612, 15.574], [4.999, 6.816, 9.731], [9.405, 0.626, 8.09], [7.582, 5.311, 11.976], [9.366, 4.694, 10.308], [9.169, 3.607, 6.335], [5.308, 5.463, 5.376], [9.499, 5.686, 17.864], [8.355, 7.455, 13.079], [7.485, 6.994, 11.812], [3.426, 7.805, 11.637], [7.286, 8.563, 7.967], [1.901, 3.538, 7.617], [0.73, 0.359, 11.931], [7.111, 0.54, 13.019], [2.047, 4.353, 9.02], [9.504, 10.445, 9.548], [2.746, 9.489, 9.673], [4.008, 9.13, 7.456], [3.645, 4.69, 9.133], [6.119, 5.39, 7.808], [0.86, 5.498, 8.877], [4.597, 10.162, 11.302], [4.987, 9.348, 16.183], [3.455, 10.267, 8.452], [8.353, 2.638, 11.777], [3.201, 9.338, 11.218], [6.698, 5.622, 6.257], [3.082, 10.198, 5.294], [8.231, 0.295, 10.503], [2.336, 0.606, 7.628], [9.384, 6.735, 16.569], [7.866, 4.524, 5.91], [2.593, 3.821, 13.059], [9.377, 0.523, 6.463], [7.292, 7.122, 5.901], [1.704, 3.716, 6.014], [3.676, 7.601, 5.161], [1.979, 0.696, 6.033], [2.009, 9.882, 12.15], [5.972, 7.479, 12.089], [3.804, 6.419, 7.341], [4.608, 0.813, 8.974], [2.316, 2.893, 11.747], [6.149, 1.789, 10.892], [8.884, 2.026, 6.01], [8.414, 7.812, 8.878], [9.402, 3.874, 7.92], [4.685, 5.792, 8.532], [0.396, 0.261, 5.885], [1.696, 3.608, 10.418], [3.595, 2.078, 11.192], [2.661, 4.949, 5.451], [9.754, 5.168, 8.825], [0.123, 4.007, 5.652], [9.713, 4.475, 12.999], [7.497, 1.246, 11.605], [4.434, 5.392, 11.918], [7.853, 7.38, 10.321], [7.172, 8.71, 6.333], [8.769, 4.183, 11.686], [1.185, 1.869, 12.34], [8.358, 9.813, 5.964], [4.127, 9.036, 5.84], [3.829, 6.07, 5.758], [2.122, 2.226, 5.457], [4.685, 6.826, 11.329], [4.738, 1.12, 10.585], [5.762, 9.239, 5.667], [9.598, 8.853, 9.226], [3.098, 3.042, 18.572], [5.947, 10.704, 14.691], [8.086, 2.644, 19.768], [4.512, 10.423, 22.096], [1.01, 6.542, 23.576], [2.759, 2.587, 23.199], [4.523, 9.535, 18.126], [8.007, 5.179, 22.106], [6.276, 6.962, 19.549], [2.76, 7.839, 23.204], [9.75, 6.589, 21.624], [8.012, 8.987, 23.63], [9.748, 1.339, 21.612], [1.01, 8.985, 23.626], [4.54, 10.956, 19.922], [1.01, 5.176, 22.101], [8.016, 10.652, 19.935], [2.677, 5.514, 17.989], [1.019, 2.611, 19.749], [6.263, 9.309, 21.815], [9.803, 3.173, 18.114], [2.759, 6.588, 21.62], [8.168, 8.023, 19.52], [1.204, 4.014, 18.328], [8.007, 3.734, 23.628], [8.009, 10.425, 22.096], [9.756, 4.063, 21.812], [9.788, 6.852, 19.569], [9.759, 9.309, 21.812], [1.009, 10.424, 22.097], [8.004, 1.292, 23.57], [0.886, 5.354, 19.913], [8.004, 9.561, 18.002], [1.011, 10.634, 19.931], [9.755, 2.588, 23.198], [6.258, 4.062, 21.814], [2.639, 1.362, 19.564], [6.261, 6.591, 21.622], [7.603, 9.627, 15.883], [1.523, 3.348, 16.275], [8.002, 4.115, 18.37], [5.984, 3.221, 18.655], [4.511, 1.289, 23.569], [2.761, 4.06, 21.809], [1.01, 3.732, 23.621], [9.785, 1.538, 19.47], [6.257, 1.34, 21.61], [4.51, 8.984, 23.626], [7.952, 5.468, 19.957], [2.76, 9.309, 21.812], [6.29, 8.318, 18.026], [6.261, 7.838, 23.208], [6.364, 10.843, 17.972], [4.472, 4.457, 18.123], [6.258, 2.585, 23.199], [4.78, 4.166, 16.146], [4.504, 5.491, 19.96], [1.002, 1.292, 23.569], [6.406, 1.487, 19.558], [6.373, 4.619, 14.291], [2.8, 6.934, 19.442], [9.741, 8.121, 17.36], [0.969, 7.899, 19.498], [6.0, 2.06, 15.276], [8.007, 6.542, 23.586], [9.758, 7.84, 23.208], [4.506, 3.732, 23.628], [4.51, 5.176, 22.103], [2.757, 1.337, 21.616], [9.701, 10.725, 17.942], [4.51, 6.542, 23.578], [4.536, 8.087, 19.768], [1.079, 9.394, 17.864], [2.844, 10.785, 17.921], [1.565, 1.32, 15.806], [2.97, 8.199, 17.847], [3.007, 8.753, 14.708], [4.154, 6.831, 14.846], [0.663, 3.934, 14.437], [4.222, 4.974, 13.881], [10.204, 6.148, 15.335], [5.806, 7.33, 16.148], [7.586, 3.863, 16.43], [4.209, 10.533, 14.005], [9.068, 9.8, 14.449], [7.859, 6.792, 15.996], [6.056, 5.829, 17.889], [1.288, 9.814, 15.68], [8.341, 5.667, 14.179], [10.002, 10.356, 12.789]]}, "run_times": ["melt and quench of 2 cells with the learned potential PET-MAD, 64 runs (162 atoms): 2,066 to 5,110 s each on 4 vCPUs (AMD EPYC, Intel Xeon).", "r²SCAN relaxation in VASP, 114 runs (162 atoms): 1,235 to 19,064 s each on 16 vCPUs (AMD EPYC, Intel Xeon).", "HSE06 single point in VASP, 3 runs (162 atoms): 1,603 to 1,974 s each on 16 vCPUs (AMD EPYC)."]}